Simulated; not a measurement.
{"formula": "Sc5In2Si", "space_group": "I4/mcm", "property": "a calculation that gave no result", "of": {"calculation": "magnetocrystalline anisotropy", "settings": {"functional": "r2SCAN", "self-consistent": false}}, "method": {"name": "magnetocrystalline anisotropy, for the crystal as relaxed in r²SCAN", "program": "dft"}, "caution": "The crystal's structure or ground state is in some doubt; see the notes after the results.", "structure": {"cell": {"a": 11.277, "c": 5.476}, "sites": [["Sc", "4b", 0, 0.5, 0.25], ["Sc", "16k", 0.0765, 0.2089, 0], ["In", "8h", 0.1639, 0.6639, 0], ["Si", "4a", 0, 0, 0.25]], "relaxed_in": "r²SCAN", "starting_structure": "a calculated one, made by putting other elements into a structure from the Materials Project or the Crystallography Open Database and relaxing it with the learned potential PET-OMat"}, "ground_state": {"method": "r²SCAN", "program": "dft", "energy_above_hull_meV_per_atom": 29, "magnetic_order": "ferromagnetic", "kind_of_order_is_decided_in_this_method": false}, "notes_on_the_results": {"notes": ["The anisotropy is not settled, since the spins' response to spin–orbit coupling could not be solved.", "The remaining notes are on the crystal's structure and ground state.", "The magnetic order is undecided, since the lowest states are too close to rank with confidence. DFT often gives a metal weak moments that the real one lacks, so this one's may not be real."]}, "run_times": {"this_calculation": ["r²SCAN single point with force-theorem magnetic anisotropy, stopped by an error (16 atoms, 192 k-points, spin-polarised): 76 s on 16 vCPUs (AMD EPYC)."]}}